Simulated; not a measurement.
{"formula": "SbBO3", "space_group": "P-1", "property": "refractive index and optical absorption", "method": {"name": "r²SCAN+rVV10 by independent particles, moved to HSE06's gap, without excitons, local fields, phonons or spin–orbit coupling", "program": "dft", "known_error": "In our tests on 54 crystals with direct gaps over 1.2 eV, it missed the refractive index measured below the gap by 3% on average, while Abbe numbers were about a quarter too high, and absorption near the edge was often only half the measured."}, "notes": ["Local fields would lower the index and the absorption most for light polarised perpendicular to its layers. In our tests on four layered semiconductors, that index less the one within the layers was 0.2 to 0.6 too high, so a large birefringence may be half the real one, and a small one many times too small or of the wrong sign. If p, d or f levels of Sb form a band edge, spin–orbit coupling mixes them, which can shrink the spread between polarisations.", "The onsets share the error of HSE06's gap. In our tests on 31 oxides and halides of Zn, Cd, Ga, In, Ge, Sn or Sb, HSE06's gap was nearly always narrower than the measured one, by 0.55 eV on average.", "Coordinates of k are in the reciprocal axes of the conventional cell.", "The remaining notes are on the crystal's structure and ground state.", "The gap in r²SCAN+rVV10 is typically 20 to 30% too narrow, by our tests."], "caution": "The crystal's structure or ground state is in some doubt; see the notes after the results.", "values": {"refractive_index_at_long_wavelengths": 1.96, "electronic_permittivity": 3.83, "refractive_index_at_589_nm": 2.01, "refractive_index_at_589_nm_by_polarisation": {"at 54° from a": 1.91, "at 40° from c": 2.02, "at 35° from b": 2.09}, "birefringence_at_long_wavelengths": 0.153, "birefringence_at_589_nm": 0.181, "abbe_number": 26, "onset_of_direct_absorption_at_1_per_μm_eV": 4.24, "onset_above_band_gap_eV": 0.28, "onset_of_direct_absorption_at_10_per_μm_eV": 4.61, "direct_absorption_at_589_nm_per_μm": 0, "efficiency_of_an_ideal_solar_cell_0.5_μm_thick_by_direct_absorption_percent": 0.0}, "structure": {"cell": {"a": 4.759, "b": 6.378, "c": 6.175, "alpha": 90.38, "beta": 78.74, "gamma": 46.13}, "sites": [["Sb", "2i", -0.1489, 0.3978, 0.2445], ["B", "2i", 0.2452, 0.0095, 0.788], ["O", "2i", 0.0299, 0.9985, 0.2237], ["O", "2i", 0.1091, 0.2647, 0.9069], ["O", "2i", 0.3506, 0.2282, 0.3206]], "relaxed_in": "r²SCAN+rVV10", "starting_structure": "a calculated one from the Materials Project"}, "ground_state": {"method": "r²SCAN+rVV10", "program": "dft", "energy_above_hull_meV_per_atom": 54, "magnetic_order": "none"}, "notes_on_the_results": {"notes": ["Every transition is moved up by 0.77 eV, which makes the least direct gap 4.23 eV, as in HSE06. The band gap in HSE06 is 3.96 eV, and without phonons nothing is absorbed between the two.", "The transition across r²SCAN+rVV10's least direct gap, at the zone-boundary point k = (0, 0.5, 0), is allowed: its Kane energy 2|p|²/m is 2.33 eV, as a mean over polarisations.", "Some polarisation reaches 1 per μm at 4.23 eV, and at 4.88 eV all of them do, a spread of 0.65 eV. The first polarisation lies at 41° from c and the last at 27° from a, 86° apart.", "Up to 11 eV, the mean ε₂, smoothed by 0.1 eV, has peaks of 4.6 at 6.7 eV and 5.1 at 8.3 eV.", "The remaining notes are on the crystal's structure and ground state.", "The crystal's relaxation moved far from the starting structure.", "Another structure of this formula, one built by analogy with a form of BiBO₃, in space group P2_1/c, lies 20 meV per atom below the crystal."]}, "run_times": {"this_property": ["HSE06 single point with band energies (10 atoms, 48 k-points, bands at 5 k-points): 9 s on 16 vCPUs (Intel Xeon).", "r²SCAN+rVV10 single point with independent-particle optics (10 atoms, 144 k-points, 36-point k-mesh for the optics, 66 bands, k·p interpolation between the k-points): 29 s on 4 vCPUs (AMD EPYC).", "r²SCAN+rVV10 single point with independent-particle optics (10 atoms, 144 k-points, 1 k-point for the optics, 16 empty bands): 20 s on 4 vCPUs (AMD EPYC).", "Together these used 5.7 vCPU-minutes."]}}